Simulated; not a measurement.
{"formula": "CoCrO4·H2O", "space_group": "C2/c", "property": "electric field gradients and quadrupole couplings", "method": {"name": "r²SCAN+U (U = 2.3 eV on Co and 1 eV on Cr)", "program": "dft", "known_error": "In our tests on 74 crystals, none a known magnet or with a U, 83 quadrupole couplings lay typically 10% from the measured ones, but small ones can be far off, and in four salts with nearly degenerate d orbitals Fe's Mössbauer splittings were mostly 1.6 to 3 times too large."}, "notes": ["The gradients are for atoms at rest. Vzz is the tensor's principal value of largest size. A coupling is the size of eQVzz/h, for the isotope's tabulated quadrupole moment Q (Stone, IAEA, INDC(NDS)-0833, 2021). A site's number counts its element's sites in the structure's order.", "The gradients are those of the magnetic state, whose order, uneven filling of the orbitals or slight distortion can give a site a gradient or an asymmetry that the structure's symmetry forbids. Where it makes a site's atoms differ, the largest is given. An NQR line leaves out the hyperfine field of that order, which would split it.", "Our tests had no ²H. Where water or a CH₃, NH₃ or NH₄ group turns, a measured coupling is an average, and can be far smaller.", "The remaining notes are on the crystal's structure and ground state.", "In our tests on oxides, the gap in r²SCAN with a U missed measured ones by 0.5 eV on average, and was about as often too wide as too narrow.", "r²SCAN+U can choose the wrong magnetic order, or give one to a crystal that really has none."], "caution": "Some of these results are doubtful; see the notes after them.", "values": {"sites": {"Co": {"Vzz_1e21_V_per_m2": -9.05, "asymmetry": 0.76, "Vzz_axis": "at 56° to its shortest bond (to O)", "isotope": "59Co", "quadrupole_coupling_size_MHz": 91.9, "highest_NQR_line_MHz": 18.5}, "Cr": {"Vzz_1e21_V_per_m2": -1.39, "asymmetry": 0.61, "isotope": "53Cr", "quadrupole_coupling_size_MHz": 5.04, "highest_NQR_line_MHz": 2.67}, "O1": {"Vzz_1e21_V_per_m2": -10.5, "asymmetry": 0.96, "isotope": "17O", "quadrupole_coupling_size_MHz": 6.52, "highest_NQR_line_MHz": 1.74}, "O2": {"Vzz_1e21_V_per_m2": 3.98, "asymmetry": 0.82, "isotope": "17O", "quadrupole_coupling_size_MHz": 2.46, "highest_NQR_line_MHz": 0.67}, "O3": {"Vzz_1e21_V_per_m2": 4.51, "asymmetry": 0.47, "isotope": "17O", "quadrupole_coupling_size_MHz": 2.79, "highest_NQR_line_MHz": 0.806}, "H": {"Vzz_1e21_V_per_m2": 3.25, "asymmetry": 0.09, "isotope": "2H", "quadrupole_coupling_size_MHz": 0.225, "highest_NQR_line_MHz": 0.173}}}, "structure": {"cell": {"a": 7.005, "b": 8.125, "c": 7.745, "beta": 117.97}, "sites": [["Co", "4a", 0, 0, 0], ["Cr", "4e", 0, 0.332, 0.25], ["O", "4e", 0, 0.869, 0.25], ["O", "8f", 0.1107, 0.2149, 0.1462], ["O", "8f", 0.1895, 0.4461, 0.4152], ["H", "8f", 0.1279, 0.2033, 0.7996]], "relaxed_in": "r²SCAN+U (U = 2.3 eV on Co and 1 eV on Cr)", "starting_structure": "a calculated one from the Open Quantum Materials Database"}, "ground_state": {"method": "r²SCAN+U", "program": "dft", "energy_above_hull_meV_per_atom": 0, "magnetic_order": "antiferromagnetic"}, "notes_on_the_results": {"notes": ["By Löwdin's projections, Co's d orbitals hold 7.18 electrons, and dxy + dx²−y² − (dxz + dyz)/2 − dz² is −0.39, with z along the axis of Vzz. These counts move charge from anions to cations, so they compare only between sites with like neighbours, and to about 0.03 electron. A positive imbalance makes Vzz more positive, but uneven p orbitals, which aren't counted, often outweigh it.", "Where the asymmetry is near 1, Vzz's sign and axis say little.", "The remaining notes are on the crystal's structure and ground state.", "The electrons with a U may settle in several states, and this is the lowest that a search found in this cell."]}, "run_times": {"this_property": ["r²SCAN+U single point with electric field gradients (18 atoms, 243 k-points, spin-polarised): 36 s on 16 vCPUs (Intel Xeon).", "r²SCAN+U single point (18 atoms, 243 k-points, spin-polarised): 50 s on 16 vCPUs (Intel Xeon).", "Together these used 23 vCPU-minutes."]}}